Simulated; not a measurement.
{"formula": "BaSrB2O5", "space_group": "P2_1/c", "property": "refractive index and optical absorption", "method": {"name": "r²SCAN by independent particles, moved to HSE06's gap, without excitons, local fields, phonons or spin–orbit coupling", "program": "dft", "known_error": "In our tests on 54 crystals with direct gaps over 1.2 eV, it missed the refractive index measured below the gap by 3% on average, while Abbe numbers were about a quarter too high, and absorption near the edge was often only half the measured."}, "notes": ["The onsets share the error of HSE06's gap. In our tests on 19 crystals other than halides to which it gave over 6 eV, HSE06 missed the measured gap, mostly an edge of absorption, by 0.65 eV on average, and was usually too narrow.", "The remaining notes are on the crystal's structure and ground state.", "The gap in r²SCAN is typically 20 to 30% too narrow, by our tests."], "values": {"refractive_index_at_long_wavelengths": 1.66, "electronic_permittivity": 2.74, "refractive_index_at_589_nm": 1.67, "refractive_index_at_589_nm_by_polarisation": {"along a": 1.65, "along b": 1.68, "perpendicular to the ab plane": 1.69}, "birefringence_at_long_wavelengths": 0.035, "birefringence_at_589_nm": 0.037, "abbe_number": 61, "onset_of_direct_absorption_at_1_per_μm_eV": 6.6, "onset_above_band_gap_eV": 0.55, "onset_of_direct_absorption_at_10_per_μm_eV": 7.48, "direct_absorption_at_589_nm_per_μm": 0, "efficiency_of_an_ideal_solar_cell_0.5_μm_thick_by_direct_absorption_percent": 0.0}, "structure": {"cell": {"a": 6.88, "b": 20.963, "c": 8.287, "beta": 117.54}, "sites": [["Ba", "4e", 0.0014, 0.221, 0.2571], ["Ba", "4e", 0.4715, 0.0353, 0.2347], ["Sr", "4e", 0.0252, 0.5815, 0.7906], ["Sr", "4e", 0.4854, 0.1636, 0.733], ["B", "4e", 0.1398, 0.0722, 0.3907], ["B", "4e", 0.1422, 0.5578, 0.4334], ["B", "4e", 0.3589, 0.6874, 0.1139], ["B", "4e", 0.3543, 0.1868, 0.0635], ["O", "4e", 0.0513, 0.0885, 0.1989], ["O", "4e", 0.1208, 0.1179, 0.4975], ["O", "4e", 0.2313, 0.5793, 0.6077], ["O", "4e", 0.2265, 0.5081, 0.38], ["O", "4e", 0.247, 0.0161, 0.4465], ["O", "4e", 0.2718, 0.7467, 0.0868], ["O", "4e", 0.2649, 0.2385, 0.1017], ["O", "4e", 0.2646, 0.1567, 0.9005], ["O", "4e", 0.3601, 0.6475, 0.9858], ["O", "4e", 0.4456, 0.6616, 0.2967]], "relaxed_in": "r²SCAN", "starting_structure": "a guess, made by putting other elements into another crystal's structure, and relaxing or resizing it with learned potentials"}, "ground_state": {"method": "r²SCAN", "program": "dft", "energy_above_hull_meV_per_atom": 0, "magnetic_order": "none"}, "notes_on_the_results": {"notes": ["Every transition is moved up by 1.10 eV, which makes the least direct gap 6.05 eV, as in HSE06. That is also its band gap, to within 0.02 eV.", "The transition across r²SCAN's least direct gap, at Γ, is weak: its Kane energy 2|p|²/m is 0.01 eV, as a mean over polarisations. The first transition at that point whose mean Kane energy is 1 eV or more lies 0.67 eV higher.", "Direct absorption that is under 1 per μm, but can still matter in a thick piece, begins at the least direct gap of 6.05 eV.", "Some polarisation reaches 1 per μm at 6.41 eV, and at 6.96 eV all of them do, a spread of 0.56 eV. The first polarisation lies nearly perpendicular to the ab plane and the last along b, 90° apart.", "Up to 13 eV, the mean ε₂, smoothed by 0.1 eV, has a peak of 3.0 at 10.3 eV."]}, "run_times": {"this_property": ["HSE06 single point with band energies (72 atoms, 6 k-points, bands at 7 k-points): 52 s on 32 vCPUs (AMD EPYC).", "r²SCAN single point with independent-particle optics (72 atoms, 20 k-points, 525 bands, k·p interpolation between the k-points): 2.1 min on 16 vCPUs (AMD EPYC).", "r²SCAN single point with independent-particle optics (72 atoms, 20 k-points, 1 k-point for the optics, 218 empty bands): 70 s on 16 vCPUs (AMD EPYC).", "Together these used 80 vCPU-minutes."]}}